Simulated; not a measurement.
{"defect": "a vacancy of O", "place": "1.9 Å from the electrode's outer plane at interface 2", "stack": "amorphous SiO₂ between TiN(001) electrodes with 1.7 more O per nm²", "series": ["A vacancy of O, in a stack of amorphous SiO₂ between TiN(001) electrodes with 1.7 more O per nm², by its depth", "A vacancy of O at the interface, for amorphous SiO₂ between electrodes, by the electrode"], "model": "The clean cell has 266 atoms and an area of 116 Å², with sides of 10.8 and 10.8 Å. It repeats the electrode and the oxide with no vacuum, so it's a shorted capacitor with two interfaces, whose outer planes of metal are 20.8 Å apart. The electrode is 5 atomic planes of rock-salt TiN(001). It has r²SCAN's lattice. The oxide has 2 O atoms beyond its formula for each interface. The learned potential PET-MAD melted the oxide and cooled it over 19 ps to its bulk's density, with springs that kept the electrode whole, the silica fully bonded and the layers from mixing. r²SCAN took the lowest of 2 such stacks, tried 14 local disturbances on it (none of the last round lowered it by over 0.06 eV), and relaxed its atoms and period. It is one model, and a real interface has many structures. A barrier comes from a straight line through the oxide's inner potentials, extended towards the metal, though in a glass they can bend. ", "method": "Plane-wave PAW DFT, with waves that fade out about a cutoff of 510 eV and end at 561, a shifted 2×2×1 k-mesh and 0.2 eV of Gaussian smearing, extrapolated to none. The meta-GGA r²SCAN relaxed all the atoms. The screened hybrid HSE06, the meta-GGA LAK and the GGA PBEsol are single points on its structures. Each functional's last run had a search for lower electronic states, and a free spin unless a note says otherwise. A hybrid gives the oxide the widest gap of these, and is the least suited to the metal. The learned potential PET-MAD relaxed 12 starts at this site. r²SCAN relaxed 2 of the resulting forms. Before r²SCAN's lowest form was chosen, another learned potential relaxed 64 distortions of the best so far, which gave no new form to try. The lattice is the clean stack's. Every formation energy includes r²SCAN's step to a 4×4×1 mesh, which is +0.00 eV. The oxide's band edges are its bulk's in the same functional, lined up by the potential at its inner atoms. A glass's lie in the tails of its bands. The cell is neutral, so any charge on the defect comes from the electrodes, whose Fermi level sets it. Every value is for this cell's 8.6 × 10¹³ defects per cm², with no correction to a lone defect. Inside the oxide that density favours smaller charges, lowers a positive defect's levels and raises a negative one's. No value has vibrations or temperature.", "known_errors": "Against 10 measured barriers for electrons, in stacks with stoichiometric interfaces, HSE06 was 1.34 eV off on average (42% of their size), mostly too low. That failed our check, as it did no better between like cases than predicting no change. Against 8 measured barriers for electrons, in stacks with oxidised interfaces, HSE06 was 0.80 eV off on average (25% of their size), mostly too low. That failed our check, as it did no better between like cases than predicting no change. A defect's shift of the barrier had the measured sign in 9 of 9 cases in HSE06, as a median over sites, though 7 of those medians were under 0.1 eV. No formation energy or size of a shift was checked. Where this model's barriers differ from a real gate's, a defect inside the oxide can take another charge there, and its energy differs by about its charge times that. In r²SCAN, doubling the cell's area (at one k-point) lowered the formation energies of charged defects inside the oxide by 0.07 to 0.21 eV in HfO₂ (four cases, averaging 3.5% of their mean size) and by 0.4 to 0.5 eV in SiO₂ (three, 23%). It moved two in amorphous Al₂O₃ by −0.1 and +0.7 eV, the second of which had rebuilt the small cell's glass, and two at an interface by up to 0.06 eV. A harder search, from other random starts, agreed within 0.02 eV in 22 of 23 sampled cases, and lowered one O vacancy in a glass by 1.4 eV (23%). Both used only PET-MAD. Further starts from another learned potential lowered 5 of 50 cases by over 0.1 eV, by a median of 0.4 eV (19%) and up to 4.8, and the method says whether this case had those. No search annealed, so a lower form can still be missed, above all in a glass.", "conventions": "A formation energy exchanges atoms with O₂ molecules. Edges and peaks count from the Fermi level, and the near atoms' places from the defect, with z rising through the oxide from interface 1 to 2. The barrier runs from the Fermi level to the oxide's conduction edge. The bands' shift fades towards a far electrode because the two are shorted. The barrier's shift follows that of the bands back to the nearer interface, and a positive one raises the electrode's effective work function. A peak is one in the density of Kohn–Sham states on the oxide's atoms near the defect, between −5 and +2.8 eV, and isn't a charge transition level. An orbital of both spins that lay wholly on those atoms would count as two states. The energy of moving this site's O atom elsewhere is the vacancy's formation energy plus that of the O in its new place, in a separate cell with r²SCAN's structure, so the two don't interact. A negative scavenging energy means that the electrode's interior would take it. An O that is added at the interface often takes another's site and pushes that one along it or into the oxide, so its energy depends on this model's structure.", "the_site_in_the_clean_stack_in_r²SCAN": [{"atom": "O150", "bonds_angstrom": ["Si 1.58", "Ti 1.87"], "bader_charge": -1.47}], "formation_energy_eV": {"HSE06": 4.99, "LAK": 5.2, "r²SCAN": 5.19, "PBEsol": 4.83}, "scavenging_energies_eV": {"on an inner site of the electrode's N, which is pushed towards the interface or into it": {"HSE06": 3.42, "LAK": 3.01, "r²SCAN": 3.31, "PBEsol": 3.49}, "in a vacancy of N that the electrode already has": {"HSE06": 0.85, "LAK": 0.68, "r²SCAN": 0.5, "PBEsol": 0.39}}, "moving_its_O_to_the_nearer_interface_eV": {"HSE06": 0.75, "LAK": 0.88, "r²SCAN": 0.9, "PBEsol": 0.97}, "electron_barrier_of_the_clean_interface_eV": {"HSE06": 2.77, "LAK": 2.3, "r²SCAN": 2.58, "PBEsol": 2.3}, "shift_of_that_barrier_eV": {"HSE06": 0.22, "LAK": 0.21, "r²SCAN": 0.21, "PBEsol": 0.22}, "agreement_of_the_functionals": {"formation_energy": "the same sign in all, with a spread of 0.37 eV, or 7% of its mean size", "shift_of_the_barrier": "the same sign in all, with a spread of 0.01 eV, or 5% of its mean size"}, "relaxed_structure": {"r²SCAN": {"bonds_angstrom": {"Si205": {"O266": 1.66, "O265": 1.68, "O229": 1.74, "Ti5": 2.78}, "Ti5": {"N1": 2.11, "N3": 2.12, "N11": 2.12, "N2": 2.15, "N27": 2.16, "Si205": 2.78}}, "distances_across_the_vacancy_angstrom": {"Si205–Ti5": {"now": 2.78, "clean": 3.17}}, "new_bonds_between_host_atoms_angstrom": {"Ti5–Si205": 2.78}, "largest_move_of_a_host_atom_angstrom": {"within 5 Å": 0.39, "beyond": 0.19}, "near_atoms_angstrom": {"Si205": [-0.49, -0.92, -0.68], "Ti5": [0.17, -0.04, 1.87], "O265": [0.75, -1.53, -1.64], "O266": [-1.62, -0.42, -1.79], "O229": [-1.4, -2.3, -0.14], "N3": [-1.9, -0.45, 2.01], "N1": [-0.25, 2.03, 1.96], "N11": [2.24, 0.4, 1.87], "N2": [0.64, -2.14, 1.92], "O191": [1.29, 2.72, -0.23], "O252": [0.01, 2.02, -2.47], "Ti26": [1.73, 2.46, 1.61], "Ti13": [-1.35, -2.54, 1.97], "Ti6": [-2.29, 1.65, 2.08], "Si254": [0.61, 3.23, -1.59], "Ti22": [2.68, -1.72, 2.02], "Si169": [1.45, -2.93, -2.0], "N27": [0.19, -0.05, 4.03]}}}, "electrons": {"HSE06": {"oxide_edges_nearest_the_defect_in_the_clean_stack_eV": {"valence": -4.7, "conduction": 2.77}, "those_edges_as_the_layer_of_defects_shifts_them_eV": {"valence": -4.57, "conduction": 2.91}, "peaks_that_it_adds_in_that_gap": [{"eV": -2.05, "state": "filled", "states_on_the_near_atoms": 1.1, "mostly_on": ["Si205", "O265"]}], "bader_electrons_gained_by_the_electrode": 0.16, "bader_charges": {"Si205": 2.0, "Ti5": 1.9}, "their_changes_from_the_clean_stack": {"Si205": -1.32, "Ti5": -0.19}, "spin_on_the_near_atoms_muB": 0.0, "shift_of_the_oxide's_bands_eV_by_distance_from_that_interface": {"4 Å": 0.13, "7 Å": 0.14, "10 Å": 0.12, "13 Å": 0.08, "17 Å": 0.04}}, "LAK": {"oxide_edges_nearest_the_defect_in_the_clean_stack_eV": {"valence": -3.92, "conduction": 2.3}, "those_edges_as_the_layer_of_defects_shifts_them_eV": {"valence": -3.78, "conduction": 2.43}, "peaks_that_it_adds_in_that_gap": [{"eV": -1.68, "state": "filled", "states_on_the_near_atoms": 1.1, "mostly_on": ["Si205", "O265"]}], "bader_electrons_gained_by_the_electrode": 0.14, "bader_charges": {"Si205": 2.01, "Ti5": 1.93}, "their_changes_from_the_clean_stack": {"Si205": -1.37, "Ti5": -0.17}, "spin_on_the_near_atoms_muB": 0.0, "shift_of_the_oxide's_bands_eV_by_distance_from_that_interface": {"4 Å": 0.13, "7 Å": 0.14, "10 Å": 0.12, "13 Å": 0.08, "17 Å": 0.03}}, "r²SCAN": {"oxide_edges_nearest_the_defect_in_the_clean_stack_eV": {"valence": -3.78, "conduction": 2.58}, "those_edges_as_the_layer_of_defects_shifts_them_eV": {"valence": -3.65, "conduction": 2.71}, "peaks_that_it_adds_in_that_gap": [{"eV": -1.52, "state": "filled", "states_on_the_near_atoms": 1.1, "mostly_on": ["Si205", "O265"]}], "bader_electrons_gained_by_the_electrode": 0.16, "bader_charges": {"Si205": 2.02, "Ti5": 1.85}, "their_changes_from_the_clean_stack": {"Si205": -1.33, "Ti5": -0.18}, "spin_on_the_near_atoms_muB": 0.0, "shift_of_the_oxide's_bands_eV_by_distance_from_that_interface": {"4 Å": 0.13, "7 Å": 0.14, "10 Å": 0.12, "13 Å": 0.08, "17 Å": 0.03}}, "PBEsol": {"oxide_edges_nearest_the_defect_in_the_clean_stack_eV": {"valence": -3.33, "conduction": 2.3}, "those_edges_as_the_layer_of_defects_shifts_them_eV": {"valence": -3.19, "conduction": 2.44}, "peaks_that_it_adds_in_that_gap": [{"eV": -1.27, "state": "filled", "states_on_the_near_atoms": 1.1, "mostly_on": ["Si205", "O265"]}], "bader_electrons_gained_by_the_electrode": 0.17, "bader_charges": {"Si205": 1.99, "Ti5": 1.74}, "their_changes_from_the_clean_stack": {"Si205": -1.27, "Ti5": -0.19}, "spin_on_the_near_atoms_muB": 0.0, "shift_of_the_oxide's_bands_eV_by_distance_from_that_interface": {"4 Å": 0.13, "7 Å": 0.14, "10 Å": 0.12, "13 Å": 0.08, "17 Å": 0.03}}}, "run_times": ["search of the defect's forms with the learned potential PET-MAD, 5 runs (265 to 267 atoms): 148 to 541 s each on 16 vCPUs (AMD EPYC, Intel Xeon).", "relaxation with r²SCAN, 17 runs (265 to 267 atoms): 79 to 985 s each on 16 vCPUs (AMD EPYC, Intel Xeon).", "single point with r²SCAN, 12 runs (265 to 267 atoms): 351 to 1,705 s each on 16 vCPUs (AMD EPYC, Intel Xeon).", "relaxations with a learned potential, and not DFT, 5 runs (265 to 267 atoms): 9 to 13 s each on one shared H100.", "single point with HSE06, 6 runs (265 to 267 atoms): 166 to 439 s each on one H200.", "single point with LAK, 6 runs (265 to 267 atoms): 733 to 2,024 s each on 16 vCPUs (AMD EPYC, Intel Xeon).", "single point with PBEsol, 6 runs (265 to 267 atoms): 420 to 989 s each on 16 vCPUs (AMD EPYC, Intel Xeon).", "survey of an interstitial's places with the learned potential PET-MAD, 2 runs (267 atoms): 98 to 196 s each on 16 vCPUs (AMD EPYC)."]}